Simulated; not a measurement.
{"formula": "NiRhPt2", "space_group": "Cmmm", "property": "relaxed structure and formation energy", "method": {"name": "r²SCAN", "program": "dft", "known_error": "On magnetic metals in our tests, it missed measured formation enthalpies by 0.08 eV per atom and volumes by 2% on average. Its competing phases and elements may have used any of our builds. Put on one zero, their energies agreed within 0.13 meV per atom in nine of ten, but about one magnetic run in fifty ended in another state."}, "notes": ["A learned potential took the relaxation's first steps, and DFT finished it. No distortion of lower symmetry was looked for, except any that an order of spins or orbitals brings, so the crystal may be unstable against one.", "The values with spin–orbit coupling rest on a further run, with no atom moved and the spins started along c. All the others leave it out.", "The hull is built from a list of measured and predicted phases of these elements, in the same method. Most of those were relaxed by a learned potential and then loosely by DFT, which in a few left the potential's cell as it was.", "In our tests the cohesive energies of 22 transition metals missed by 0.4 eV per atom on average, and a compound carries its elements' errors in proportion.", "The states at the Fermi level are averaged over about 0.1 eV.", "The formation energy is relative to ferromagnetic fcc Ni, fcc Rh and fcc Pt.", "r²SCAN can give a metal moments that are too large, or that the real one lacks, and can choose the wrong order."], "structure": {"cell": {"a": 5.393, "b": 7.64, "c": 2.71}, "sites": [["Ni", "2a", 0, 0, 0], ["Rh", "2b", 0.5, 0, 0], ["Pt", "4f", 0.25, 0.25, 0.5]], "relaxed_in": "r²SCAN", "before_relaxation": {"source": "a calculated one from the Alexandria database", "space_group": "Cmmm", "cell": {"a": 5.446, "b": 7.695, "c": 2.734}, "sites": [["Ni", "2a", 0, 0, 0], ["Rh", "2b", 0.5, 0, 0], ["Pt", "4f", 0.25, 0.25, 0.5]]}}, "values": {"formation_energy_eV_per_atom": -0.092, "energy_above_hull_meV_per_atom": 1, "cohesive_energy_eV_per_atom": 5.46, "band_gap_eV": 0.0, "states_at_fermi_level_per_eV_per_atom": 0.92, "unenhanced_sommerfeld_coefficient_mJ_per_K2_per_mol_of_atoms": 2.18, "density_g_per_cm3": 16.41, "volume_Å3_per_atom": 13.96, "magnetic_order": "ferromagnetic", "kind_of_order_is_decided_in_this_method": true, "net_moment_μB_per_formula_unit": 1.72, "formation_energy_with_spin_orbit_eV_per_atom": -0.089, "band_gap_with_spin_orbit_eV": 0.0, "states_at_fermi_level_with_spin_orbit_per_eV_per_atom": 0.95, "dimensions_of_bonding": 3, "is_polar": false, "nearest_neighbours_Å": {"Ni–Rh": 2.7, "Pt–Pt": 2.7}, "neighbours": {"Ni": "2 Rh at 2.70 Å, 8 Pt at 2.70 Å and 2 Ni at 2.71 Å [cuboctahedron]", "Rh": "2 Ni at 2.70 Å, 8 Pt at 2.70 Å and 2 Rh at 2.71 Å [cuboctahedron]", "Pt": "4 Pt (2 at 2.70 and 2 at 2.71 Å), 4 Ni at 2.70 Å and 4 Rh at 2.70 Å [cuboctahedron]"}, "lowest_mixture_of_other_formulas": [{"formula": "NiPt2", "space_group": "I4/mmm", "share_of_atoms": 0.75, "formation_energy_eV_per_atom": -0.125, "structure_is_from": "Alexandria"}, {"formula": "Rh", "share_of_atoms": 0.25}], "energy_above_that_mixture_meV_per_atom": 1}, "notes_on_the_results": {"notes": ["Another structure of this formula, one built by analogy with a form of CoNiPt₂, in space group P4/mmm, lies 18 meV per atom above the crystal."]}, "run_times": {"relaxation_and_ground_state": ["The learned potential PET-OMat, first guess at the structure, which DFT may not use (4 atoms): 12 s on 4 vCPUs (AMD EPYC).", "r²SCAN single point, 10 runs: from 8 s (4 atoms, 144 k-points, spin-polarised) to 27 s (8 atoms, 384 k-points, spin-polarised, light settings) on 4 vCPUs (AMD EPYC), summing to 2.8 min.", "r²SCAN single point, 7 runs (spin-polarised): from 13 s (8 atoms, 432 k-points, light settings) to 35 s (16 atoms, 192 k-points, light settings) on 16 vCPUs (AMD EPYC), summing to 2.6 min.", "r²SCAN relaxation, 4 runs (spin-polarised): from 10 s (4 atoms, 704 k-points, 5 steps) to 31 s (8 atoms, 792 k-points, 4 steps) on 16 vCPUs (AMD EPYC), summing to 83 s.", "r²SCAN single point with band energies (4 atoms, 3,672 k-points, bands at 553 k-points, spin-polarised): 18 s on 16 vCPUs (AMD EPYC).", "r²SCAN single point with density of states (4 atoms, 2,592 k-points, spin-polarised): 19 s on 16 vCPUs (AMD EPYC).", "r²SCAN+SOC single point with density of states (4 atoms, 2,592 k-points): 57 s on 16 vCPUs (AMD EPYC).", "Together these used 1.7 vCPU-hours."]}}